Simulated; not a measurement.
{"formula": "SrCa3Pd", "space_group": "Pmn2_1", "property": "optical response and colour of a metal", "method": {"name": "r²SCAN+rVV10", "program": "dft", "known_error": "In our tests on 21 metals, its reflectance near 633 nm missed the measured one by 4 percentage points in the median, but by 19 to 28 in copper, TiN and AuAl₂, and in an earlier test by 38 in VN."}, "notes": ["The spectrum is that of independent particles, without local fields or spin–orbit coupling. The free electrons' damping isn't calculated, but taken as 0.1 eV. The transitions between bands are smeared by 0.1 eV, and their lifetimes, which would smooth peaks and dips, are left out.", "A reflectance is a flat surface's at normal incidence, and the colour is that of its mirror reflection in daylight. They and ε are means over polarisations. The film is free-standing and has that mean ε, and the sunlight is AM1.5G. The sphere is far smaller than the wavelength, and a value for a range is a mean over photon energy.", "Local fields would change ε most for light polarised perpendicular to its layers.", "The lowest plasmon is taken as the first energy at which ε₁ rises through zero with an ε₂ under 2, or under 5 if that zero is sharp. The strongest peak of energy loss can lie far higher. Over 8 eV ε₁ often grazes zero, so the plasmon can be many eV wide, and another zero could have counted. Its energy hasn't been tested against measurement."], "structure": {"cell": {"a": 8.071, "b": 7.035, "c": 6.748}, "sites": [["Sr", "2a", 0, 0.1609, 0], ["Ca", "2a", 0, 0.8292, 0.4958], ["Ca", "4b", 0.2483, 0.3399, 0.4946], ["Pd", "2a", 0, 0.5104, 0.2487]], "relaxed_in": "r²SCAN+rVV10", "starting_structure": "a calculated one from the Alexandria database"}, "values": {"unscreened_plasma_energy_of_free_electrons_eV": 2.16, "least_unscreened_plasma_energy_over_polarisations_eV": 1.99, "polarisation_of_plasmon_and_onset": "along a", "lowest_plasmon_eV": 8.82, "interband_onset_eV": null, "reflectance_percent": {"450 nm": 60, "550 nm": 71, "633 nm": 75, "650 nm": 76}, "permittivity_at_633_nm": {"ε1": -9.1, "ε2": 5.0}, "interband_ε2": {"0.5 eV": 85, "0.75 eV": 56, "1 eV": 31, "1.25 eV": 18, "1.5 eV": 11, "2 eV": 4.7, "3 eV": 1.9, "5 eV": 2.5}, "plasmonic_quality_−ε1/ε2_at_633_nm": 1.8, "colour_CIELAB": {"L*": 87, "a*": -1, "b*": 9, "C*": 9}, "sunlight_absorbed_by_an_opaque_piece_percent": 28, "daylight_through_a_10_nm_film_percent": 61, "width_of_hyperbolic_range_eV": 0.0, "absorption_of_a_small_sphere_in_water_um2_per_um3": {"400 to 700 nm": 70, "700 to 1350 nm": 5.3}, "mean_interband_ε2_from_800_to_2500_nm": 36}, "ground_state": {"method": "r²SCAN+rVV10", "program": "dft", "energy_above_hull_meV_per_atom": 44, "magnetic_order": "none"}, "notes_on_the_results": {"notes": ["The free electrons' plasma energy is 2.16 eV (2.3 along a, 2.0 along b and 2.2 along c). The plasmon is given for light polarised along a, where the crystal conducts best. That polarisation's ε₁ first rises through zero at 4.32 eV, but with an ε₂ of 2.2 that is too damped to count as a plasmon. With such a loss a zero counts only if its width is under a fifth of its energy, and this one's width is 2.98 eV. The lowest zero that is sharp, or has little loss, is the plasmon at 8.82 eV.", "Up to 8 eV, the mean ε₂ of the transitions between bands has a local peak of 2.6 at 3.5 eV. For light polarised along a, the ε₂ of the transitions between bands is already over 1 at 0.3 eV, the lowest energy that is looked at, so no onset is given. A clear window, in which it stays under 1 just above the plasmon, is looked for only where the plasmon lies under 5 eV.", "At 633 nm, depending on the polarisation, it reflects 76% along a, 78% along b and 72% along c, a contrast of 6 points.", "Between 0.5 and 5 eV, a small sphere of it in water absorbs with its most prominent peak at 2.79 eV, where its cross-section for each volume is 127 μm² per μm³ and ε is −3.0 + 2.1i. The sphere's plasmon needs ε₁ near −3.5 and a small ε₂.", "From 4.99 eV to 5.54 eV, ε₁ is negative for one polarisation and positive for another, and that is the widest of several such stretches. But to count as hyperbolic it has to be larger in size than ε₂ in both, and no such range is 0.05 eV wide. Within that stretch it comes nearest at 5.32 eV, where ε is −0.17 + 2.3i along a, −0.27 + 2.1i along b and 0.27 + 2.2i along c."]}, "run_times": {"this_property": ["r²SCAN+rVV10 single point with independent-particle optics (10 atoms, 160 k-points, 80-point k-mesh for the optics, 211 bands, k·p interpolation between the k-points): 2.6 min on 4 vCPUs (Intel Xeon)."]}}